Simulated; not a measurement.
{"formula": "Ba6SeS4", "space_group": "Cmcm", "property": "relaxed structure and formation energy", "method": {"name": "r²SCAN+rVV10", "program": "dft"}, "notes": ["A learned potential took the relaxation's first steps, and DFT finished it. No distortion of lower symmetry was looked for, except any that an order of spins or orbitals brings, so the crystal may be unstable against one.", "The states at the Fermi level are averaged over about 0.1 eV.", "A label such as Ba1 counts that element's sites, in the structure's order.", "The formation energy is relative to bcc Ba, trigonal Se and orthorhombic S₈.", "Our list of phases has no other structure of this formula, so none was compared."], "structure": {"cell": {"a": 4.51, "b": 14.815, "c": 22.857}, "sites": [["Ba", "4a", 0, 0, 0], ["Ba", "4c", 0, 0.1763, 0.25], ["Ba", "8f", 0, 0.2754, 0.5812], ["Ba", "8f", 0, 0.4559, 0.1637], ["Se", "4c", 0, 0.8419, 0.25], ["S", "8f", 0, 0.0907, 0.126], ["S", "8f", 0, 0.3622, 0.0432]], "relaxed_in": "r²SCAN+rVV10", "before_relaxation": {"source": "a calculated one from the Alexandria database", "space_group": "Cmcm", "cell": {"a": 4.551, "b": 15.004, "c": 23.188}, "sites": [["Ba", "4a", 0, 0, 0], ["Ba", "4c", 0, 0.1779, 0.25], ["Ba", "8f", 0, 0.2761, 0.58], ["Ba", "8f", 0, 0.4572, 0.1631], ["Se", "4c", 0, 0.8436, 0.25], ["S", "8f", 0, 0.0919, 0.126], ["S", "8f", 0, 0.3626, 0.0434]]}}, "values": {"formation_energy_eV_per_atom": -2.155, "energy_above_hull_meV_per_atom": 61, "cohesive_energy_eV_per_atom": 4.73, "band_gap_eV": 0.0, "states_at_fermi_level_per_eV_per_atom": 0.31, "unenhanced_sommerfeld_coefficient_mJ_per_K2_per_mol_of_atoms": 0.73, "density_g_per_cm3": 4.48, "volume_Å3_per_atom": 34.71, "magnetic_order": "antiferromagnetic", "kind_of_order_is_decided_in_this_method": true, "net_moment_μB_per_formula_unit": 0.0, "dimensions_of_bonding": 3, "is_polar": false, "nearest_neighbours_Å": {"Ba–S": 3.09, "Ba–Se": 3.33}, "neighbours": {"Ba1": "6 S (2 at 3.18 and 4 at 3.20 Å) [BaS₆ octahedron]", "Ba2": "2 S at 3.11 Å and 2 Se at 3.33 Å [BaS₂Se₂, with angles of 85, 107 and 132°]", "Ba3": "5 S (1 at 3.12, 2 at 3.16 and 2 at 3.17 Å) and 1 Se at 4.23 Å [BaS₅Se octahedron, uneven bonds]", "Ba4": "3 S (1 at 3.09 and 2 at 3.13 Å) and 2 Se at 3.44 Å [BaS₃Se₂ square pyramid]", "Se": "8 Ba (2 at 3.33, 4 at 3.44 and 2 at 4.23 Å)", "S1 and S2": "6 Ba at 3.09 to 3.20 Å"}, "shortest_distances_of_other_pairs_Å": {"Ba–Ba": 3.94}, "lowest_mixture_of_other_formulas": [{"formula": "BaS", "space_group": "Fm-3m", "share_of_atoms": 0.727, "formation_energy_eV_per_atom": -2.448, "structure_is_from": "the Materials Project"}, {"formula": "BaSe", "space_group": "Fm-3m", "share_of_atoms": 0.182, "formation_energy_eV_per_atom": -2.395, "structure_is_from": "the Materials Project"}, {"formula": "Ba", "share_of_atoms": 0.091}], "energy_above_that_mixture_meV_per_atom": 61}, "notes_on_the_results": {"notes": ["The hull is built from a list of measured and predicted phases of these elements, in the same method. Most of those were relaxed by a learned potential and then loosely by DFT, which in a few left the potential's cell as it was. Unlike the crystal, the competing phases and elements weren't searched for opposed orders of spins that no one atom holds, which could lower some of them.", "Through its 0 to 2 Se and 2 to 6 S, each Ba shares edges with 6 to 12 Ba, and corners with 6 to 12 Ba (Ba–S/Se–Ba 85 to 179°).", "Each spin is spread over several atoms or lies between them. The spin density's absolute value adds up to 0.88 μB per formula unit, and the moments within atomic spheres, without their signs, to 0.09. The state that counts as parallel spins has a net moment of 0.99 μB per formula unit. DFT often gives a metal weak moments that the real one lacks, so this one's may not be real."], "on_the_method": {"known_error": "On compounds with a large volume per atom in our tests, it missed measured formation enthalpies by 0.06 eV per atom and volumes by 1.7% on average. Its competing phases and elements may have used any of our builds. Put on one zero, their energies agreed within 0.13 meV per atom in nine of ten, but about one magnetic run in fifty ended in another state."}}, "run_times": {"relaxation_and_ground_state": ["The learned potential PET-MAD, first guess at the structure, which DFT may not use (22 atoms): 15 s on 4 vCPUs (AMD EPYC).", "r²SCAN+rVV10 single point, 9 runs: from 7 s (22 atoms, 96 k-points, light settings) to 1.9 min (44 atoms, 48 k-points, spin-polarised, light settings) on 16 vCPUs, summing to 7.2 min.", "r²SCAN+rVV10 relaxation, 2 runs (22 atoms, 54 k-points): 19 s (5 steps) and 91 s (spin-polarised, 6 steps) on 16 vCPUs.", "r²SCAN+rVV10 single point, 20 runs (spin-polarised, light settings): from 42 s (22 atoms, 24 k-points) to 4.8 min (44 atoms, 24 k-points) on 4 vCPUs (Intel Xeon), summing to 40 min.", "r²SCAN+rVV10 single point, 7 runs (44 atoms, 80 k-points, spin-polarised): 77 s to 11 min each on 16 vCPUs (Intel Xeon), summing to 25 min.", "r²SCAN+rVV10 single point with band energies (44 atoms, 80 k-points, bands at 78 k-points, spin-polarised): 4.7 min on 16 vCPUs (Intel Xeon).", "Together these used 13 vCPU-hours."]}}